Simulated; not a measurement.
{"step": "MoO(CH3)Cl2* → Mo(CH3)Cl2* + O*", "face": "Mo(110)", "about": "Part of a network of reactions for the thermal atomic layer deposition of Mo on itself. The slab was cut from the crystal at rev-vdW-DF2's lattice (a = 3.149 Å), and is 6.7 Å thick, with its lowest 50% of atoms held. In rev-vdW-DF2's tests of this slab with Cl, CO and an adatom, a finer k-mesh than the energies' moved an energy of adsorption by up to 0.03 eV (1.5%), a wider cell (where the site was the same) by 0.02 eV (0.8%), and more held layers by 0.02 eV (0.9%), where the percentages are of those energies' mean size. ", "method": "Plane-wave PAW DFT in our DFT code. rev-vdW-DF2 made the structures and vibrations, from starts that learned potentials proposed, and r²SCAN+rVV10, optB88-vdW and RPBE are single points on those structures. optB88-vdW is close kin to rev-vdW-DF2, so their agreement shows little, and RPBE has no dispersion, so it binds large fragments too weakly. A star marks what is adsorbed. Each fragment is alone in its cell on a clean face, where a film that grows is crowded and rough. Energies are electronic, with no zero-point energy unless they say so. The slab is Mo64, with its lowest 32 atoms held, in a cell of 1.12 nm² by 22.5 Å, with a dipole correction. Its k-mesh is 2×2 shifted for structures and 3×3 for energies, which are extrapolated from a Gaussian smearing of 0.2 eV. Each energy had a search for lower electronic states. rev-vdW-DF2's also tested for a magnet, and the other methods have spin only where it found one. Wavenumbers are with the slab held still, so by the reduced mass the stretch of a bond to one of its atoms is too low, by up to about half where that atom is much the lighter. Reactants and products are each at their lowest found, and apart, from runs that aren't among those timed here. Atoms count as bonded within 1.22 times the sum of their covalent radii plus 0.1 Å, and hollows of different stacking aren't told apart.", "search": "The learned potential PET-MAD began 18 scans and 40 guesses with the bonds half made, and refined the lowest, which it also tried at 24 other places. Another learned potential climbed from 32 copies of the lowest tops. DFT tried 1 of the lowest paths, and a lower one may exist. Moves between sites and conformers are taken to be faster than the step. One calculator jumped between all these structures, which is the likely cause of any warning on its trajectory's energy.", "known_errors": ["Against 15 barriers of small molecules on Ru, Rh, Ir and NiAl, derived from measurements (three are those of functionals that match molecular beams, one of them RPBE), the mean absolute error was 0.41 eV (46% of the mean size) in rev-vdW-DF2, 0.50 (55%) in r²SCAN+rVV10, 0.35 (39%) in optB88-vdW and 0.16 (18%) in RPBE. On average rev-vdW-DF2 put the 7 from the gas 0.56 eV (77%) too low, the 5 splittings on the surface 0.29 eV (31%) too low and the 3 recombinations 0.28 eV (22%) too high. In rev-vdW-DF2, 29 differences between them of over 0.2 eV (0.87 on average) were 58% off, and 86% had the right sign. So rev-vdW-DF2 missed our pass mark (0.2 eV and 25%, with differences under 50% off and 85% right in sign). RPBE met it. Trends between faces are barely tested. No measured case had a halogen, a precursor or a large ligand, or was on Mo or a silicide.", "In all 26 whole reactions that were checked against tabulated enthalpies (of metal halides, carbonyls and RuO₄), all four methods put the way from the gaseous precursor to the film too far uphill, by a mean 1.6 to 1.9 eV a molecule (47% to 57% of the mean size). Their spread doesn't show this error, and how it's shared among the steps is unknown.", "A random 162 steps were searched again on PET-MAD alone, about three times as hard and from another seed. In rev-vdW-DF2 its top was over 0.1 eV lower (about 14% of a typical barrier) in 24, and that much higher in 11. Only 10 of the lower ones were converged saddles that lead to the products, and those were at most 0.5 eV lower.", "As a test of the program alone, VASP made r²SCAN+rVV10 single points on the same structures for 1099 steps of smaller fragments without spin. Its barriers differed from our DFT code's by a mean 0.004 eV (0.6% of their mean size), and by at most 0.03."], "outcome": "The top is a saddle that was converged on DFT's forces, with a negative curvature along its mode. DFT relaxations from its two sides gave the structures before and after it. Those could stop at 0.05 eV/Å, so either may be a shelf and no true minimum.", "top_above_the_reactants_eV": {"rev-vdW-DF2": 0.14, "r²SCAN+rVV10": 0.03, "optB88-vdW": 0.13, "RPBE": 0.27, "range": "0.24 eV, 168% of their mean size (0.11 eV without RPBE)"}, "reaction_energy_eV": {"rev-vdW-DF2": -0.36, "r²SCAN+rVV10": -0.48, "optB88-vdW": -0.33, "RPBE": -0.13, "range": "0.35 eV, 108% of their mean size (0.15 eV without RPBE)", "signs": "agree"}, "rates": {"about": "By transition-state theory, at kT/h over the highest in free energy of the top and the two sides, with no tunnelling, diffusion or count of equivalent paths. Where two fragments meet, a constant is per site, and is to be multiplied by both coverages. The adsorbate's atoms vibrate harmonically on a rigid slab, with imaginary modes and those under 50 cm⁻¹ raised to that, which understates the entropy of what is loosely bound.", "°C": [200, 300, 400], "forward": {"rev-vdW-DF2_zero_point_change_to_the_top_eV": -0.04, "rev-vdW-DF2_prefactor_over_the_top_at_300_°C_per_s": "8.2e+12", "log10_rate_constant_per_s": {"rev-vdW-DF2": [11.8, 12.0, 12.2], "r²SCAN+rVV10": [12.9, 12.9, 13.0], "optB88-vdW": [11.9, 12.1, 12.2], "RPBE": [10.4, 10.9, 11.2], "range": [2.5, 2.0, 1.8], "range_without_RPBE": [1.1, 0.9, 0.8]}}, "backward": {"rev-vdW-DF2_zero_point_change_to_the_top_eV": -0.02, "rev-vdW-DF2_prefactor_over_the_top_at_300_°C_per_s": "9.8e+12", "log10_rate_constant_per_s": {"rev-vdW-DF2": [7.9, 8.8, 9.4], "r²SCAN+rVV10": [7.7, 8.7, 9.3], "optB88-vdW": [8.2, 9.1, 9.7], "RPBE": [8.9, 9.6, 10.2], "range": [1.2, 0.9, 0.9], "range_without_RPBE": [0.5, 0.4, 0.4]}}}, "in_rev-vdW-DF2": {"apart": {"MoO(CH3)Cl2*": "Mo to 4 Mo; C to 1 Mo; H to 1 Mo; Cl to 1 Mo; Cl to 3 Mo; O to 1 Mo", "Mo(CH3)Cl2*": "Mo to 3 Mo; C to 2 Mo; H to 1 Mo; Cl to 2 Mo; Cl to 3 Mo", "O*": "O to 3 Mo"}, "along_the_path": {"before": {"eV_against_the_top_on_the_structures_mesh": -0.14, "parting_Mo1–O8_Å": 2.34, "bonded": "Mo to 3 Mo; C to 1 Mo; Cl to 3 Mo; Cl to 2 Mo; O to 3 Mo"}, "top": {"eV_against_the_top_on_the_structures_mesh": 0.0, "parting_Mo1–O8_Å": 2.85, "bonded": "Mo to 3 Mo; C to 1 Mo; Cl to 3 Mo; Cl to 2 Mo; O to 3 Mo"}, "after": {"eV_against_the_top_on_the_structures_mesh": -0.75, "parting_Mo1–O8_Å": 3.31, "bonded": "Mo to 4 Mo; C to 2 Mo; Cl to 3 Mo (×2); O to 3 Mo"}}, "at_the_top": {"bonds_to_the_slab_Å": {"Mo1–Mo(s)": [2.5, 2.54, 2.56], "C2–Mo(s)": [2.46], "Cl6–Mo(s)": [2.62, 2.64, 2.73], "Cl7–Mo(s)": [2.57, 2.88], "O8–Mo(s)": [2.06, 2.06, 2.13]}, "own_bonds_Å": {"Mo1–C2": 2.18, "C2–H3": 1.14, "C2–H4": 1.1, "C2–H5": 1.11, "Mo1–Cl6": 2.74, "Mo1–Cl7": 2.54}, "bader_charge_e": -2.1, "bader_charges_e": {"Mo1": 0.68, "C2": -0.45, "H3": -0.04, "H4": 0.02, "H5": 0.01, "Cl6": -0.62, "Cl7": -0.6, "O8": -1.1}, "work_function_eV": {"clean": 4.84, "with_it": 4.34}, "d_band_centre_of_the_bonded_atoms_when_clean_eV": -0.21, "largest_move_of_a_slab_atom_Å": 0.17, "wavenumbers_cm-1": "16i 48 75 117 129 136 156 189 204 235 240 284 328 348 443 446 540 679 1191 1276 1359 2447 2858 2976", "structure_Å": "Mo1 0.00 0.00 1.98; C2 2.03 0.54 2.55; H3 2.77 1.18 1.95; H4 2.63 -0.31 2.93; H5 1.77 1.23 3.38; Cl6 -2.73 -0.06 2.10; Cl7 0.44 -2.47 2.35; O8 -0.88 2.63 1.29; Mo(s) -0.36 -1.64 0.05; Mo(s) -1.25 0.95 0.03; Mo(s) 1.54 0.90 0.16; Mo(s) -3.05 -1.66 0.02; Mo(s) -4.01 0.96 0.05; Mo(s) 0.63 -4.22 0.07; Mo(s) -2.23 3.57 0.05; Mo(s) 0.58 3.45 0.09"}}, "notes": ["Past the top further bonds part, to give Mo(CH3)Cl* + Cl* + O*, so the path doesn't end at the equation's products, and any backward rate follows only from detailed balance."], "run_times": ["a search for a fragment's poses with the learned potential PET-MAD (72 atoms): 423 s on 16 vCPUs (AMD EPYC).", "a search for a step's saddles with the learned potential PET-MAD (72 atoms): 1,696 s on 16 vCPUs (AMD EPYC).", "rev-vdW-DF2 search for a saddle and its ends in our DFT code, with the learned potential PET-MAD choosing the steps (72 atoms): 1,070 s on 16 vCPUs (Intel Xeon).", "rev-vdW-DF2 relaxation of a slab in our DFT code (64 atoms): 29 s on 16 vCPUs (AMD EPYC).", "rev-vdW-DF2 single point on a slab in our DFT code, with a search for lower electronic states, 3 runs (64 to 72 atoms): 19 to 613 s each on 16 vCPUs (AMD EPYC, Intel Xeon).", "r²SCAN+rVV10 single point on a slab in our DFT code, with a search for lower electronic states, 2 runs (64 to 72 atoms): 123 to 264 s each on 16 vCPUs (AMD EPYC).", "optB88-vdW single point on a slab in our DFT code, with a search for lower electronic states, 2 runs (64 to 72 atoms): 37 to 52 s each on 16 vCPUs (AMD EPYC).", "RPBE single point on a slab in our DFT code, with a search for lower electronic states, 2 runs (64 to 72 atoms): 32 to 83 s each on 16 vCPUs (AMD EPYC, Intel Xeon).", "searches for saddles and their ends with a learned potential, and not DFT (72 atoms): 28 s on one shared H100.", "rev-vdW-DF2 force constants of an adsorbate by finite differences in our DFT code, 2 runs (72 atoms): 371 to 493 s each on 16 vCPUs (AMD EPYC, Intel Xeon)."]}